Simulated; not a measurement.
{"formula": "CuAu6Zn", "space_group": "P4/mmm", "property": "plasma frequency and Fermi velocity", "method": {"name": "r²SCAN", "program": "The DFT code and BoltzTraP2 26.3.1", "known_error": "In our tests on 28 metals, its plasma frequencies missed the measured ones by 13% in the median and were mostly too high, most of all in the magnets Fe and FeSn, at 1.7 and 2.6 times the measured."}, "notes": ["BoltzTraP2 interpolated the bands from 6647 irreducible k-points. The sums over the Fermi surface are at 300 K, without spin–orbit coupling. The plasma frequency is Drude's, unscreened. All electrons are taken to have one mean free path λ, which isn't calculated. Correlations that make electrons heavier are left out."], "values": {"plasma_frequency_eV": 7.36, "rms_fermi_velocity_1e5_m_per_s": 10.8, "resistivity_times_mean_free_path_1e-16_ohm_m2": 10.1}, "structure": {"cell": {"a": 5.713, "c": 4.014}, "sites": [["Cu", "1a", 0, 0, 0], ["Au", "2f", 0, 0.5, 0], ["Au", "4k", 0.2488, 0.2488, 0.5], ["Zn", "1c", 0.5, 0.5, 0]], "relaxed_in": "r²SCAN", "starting_structure": "a calculated one from the Alexandria database"}, "ground_state": {"method": "r²SCAN", "program": "dft", "energy_above_hull_meV_per_atom": 18, "magnetic_order": "none"}, "notes_on_the_results": {"notes": ["On their own k-mesh, these sums have 0.29 states per eV and atom at the Fermi level.", "The resistivity times λ is 10.2 × 10⁻¹⁶ Ω m² in the ab plane and 9.87 along c, with a harmonic mean of 10.1."]}, "run_times": {"this_property": ["r²SCAN single point with band energies, 2 runs (8 atoms, 320 k-points): 19 s (bands at 69 k-points) and 28 s (bands at 164 k-points) on 4 vCPUs (AMD EPYC).", "r²SCAN single point with band energies, 16 runs (8 atoms, 320 k-points): from 10 s (bands at 385 k-points) to 23 s (bands at 1,108 k-points) on 16 vCPUs (AMD EPYC), summing to 4.5 min.", "BoltzTraP2, band interpolation and Boltzmann transport, 5 runs (8 atoms, 6 bands): from 14 s (69 irreducible k-points) to 75 s (2,496 irreducible k-points) on 4 vCPUs (AMD EPYC), summing to 2.4 min.", "BoltzTraP2, band interpolation and Boltzmann transport (8 atoms, 6 bands, 6,647 irreducible k-points): 3.4 min on 32 vCPUs (Intel Xeon).", "Together these used 3.2 vCPU-hours."]}}